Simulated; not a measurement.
{"formula": "NaSnGeCl5", "space_group": "C2/c", "property": "relaxed structure and formation energy", "method": {"name": "r²SCAN+rVV10", "program": "dft"}, "notes": ["A learned potential took the relaxation's first steps, and DFT finished it. No distortion of lower symmetry was looked for, except any that an order of spins or orbitals brings, so the crystal may be unstable against one.", "The values with spin–orbit coupling rest on a further run, with no atom moved. All the others leave it out.", "The hull is built from a list of measured and predicted phases of these elements, in the same method. Most of those were relaxed by a learned potential and then loosely by DFT, which in a few left the potential's cell as it was.", "A label such as Cl1 counts that element's sites, in the structure's order.", "The formation energy is relative to bcc Na, grey Sn, diamond Ge and Cl₂ molecules.", "Our list of phases has no other structure of this formula, so none was compared.", "The gap of a halide in r²SCAN+rVV10 is typically 25 to 35% too narrow, by our tests."], "structure": {"cell": {"a": 9.75, "b": 11, "c": 8.993, "beta": 112.33}, "sites": [["Na", "4c", 0.25, 0.25, 0], ["Sn", "4e", 0, 0.0423, 0.25], ["Ge", "4e", 0, 0.4873, 0.25], ["Cl", "4e", 0, 0.8158, 0.25], ["Cl", "8f", 0.017, 0.3416, 0.0734], ["Cl", "8f", 0.1989, 0.0082, 0.0823]], "relaxed_in": "r²SCAN+rVV10", "before_relaxation": {"source": "a calculated one from the Alexandria database", "space_group": "C2/c", "cell": {"a": 9.964, "b": 11.827, "c": 9.022, "beta": 112.12}, "sites": [["Na", "4c", 0.25, 0.25, 0], ["Sn", "4e", 0, 0.0292, 0.25], ["Ge", "4e", 0, 0.4805, 0.25], ["Cl", "4e", 0, 0.8167, 0.25], ["Cl", "8f", 0.0184, 0.3447, 0.072], ["Cl", "8f", 0.1999, 0.0141, 0.0824]]}}, "values": {"formation_energy_eV_per_atom": -1.302, "energy_above_hull_meV_per_atom": 55, "cohesive_energy_eV_per_atom": 3.2, "band_gap_eV": 2.72, "gap_is_direct": false, "least_direct_gap_eV": 2.88, "density_g_per_cm3": 2.92, "volume_Å3_per_atom": 27.88, "magnetic_order": "none", "formation_energy_with_spin_orbit_eV_per_atom": -1.298, "band_gap_with_spin_orbit_eV": 2.69, "least_direct_gap_with_spin_orbit_eV": 2.84, "dimensions_of_bonding": 3, "is_polar": false, "nearest_neighbours_Å": {"Ge–Cl": 2.31, "Sn–Cl": 2.49, "Na–Cl": 2.71}, "neighbours": {"Na": "6 Cl (2 at 2.71, 2 at 2.78 and 2 at 2.85 Å) [NaCl₆ octahedron, angles 75 to 105°]", "Sn": "5 Cl (1 at 2.49, 2 at 2.90 and 2 at 2.93 Å)", "Ge": "4 Cl (2 at 2.31 and 2 at 2.75 Å, the nearest two 92° apart) [GeCl₄, with angles of 91, 92, 95 and 170°]", "Cl1": "1 Sn at 2.49 Å and 2 Na at 2.71 Å", "Cl2": "1 Ge at 2.31 Å and 1 Na at 2.78 Å", "Cl3": "1 Ge at 2.75 Å, 1 Na at 2.85 Å and 2 Sn at 2.90 and 2.93 Å"}, "shortest_distances_of_other_pairs_Å": {"Na–Ge": 3.9}, "lowest_mixture_of_other_formulas": [{"formula": "NaSn2Cl5", "space_group": "Pnnm", "share_of_atoms": 0.5, "formation_energy_eV_per_atom": -1.456, "structure_is_from": "the Materials Project"}, {"formula": "GeCl4", "space_group": "P2_1/c", "share_of_atoms": 0.312, "formation_energy_eV_per_atom": -1.155, "structure_is_from": "the Materials Project"}, {"formula": "NaCl", "space_group": "Fm-3m", "share_of_atoms": 0.125, "formation_energy_eV_per_atom": -2.147, "structure_is_from": "the Materials Project"}, {"formula": "Ge", "share_of_atoms": 0.062}], "energy_above_that_mixture_meV_per_atom": 55}, "notes_on_the_results": {"notes": ["Through its 6 Cl, Na shares edges with 2 Sn, and corners with 2 Na (Na–Cl–Na 149°), 2 Sn and 4 Ge. Through its 5 Cl, Sn shares edges with 2 Na and 2 Sn, and corners with 2 Na and 4 Ge. Through its 4 Cl, Ge shares corners with 4 Na and 4 Sn.", "No moments survive from a start with parallel spins.", "The band gap is indirect, from a point near k = (0.44, 0, −0.45) to Γ. The least direct gap lies at Γ. Here k is in the reciprocal axes of the conventional cell."], "on_the_method": {"known_error": "On compounds with a large volume per atom in our tests, it missed measured formation enthalpies by 0.06 eV per atom and volumes by 1.7% on average. Its competing phases and elements may have used any of our builds. Put on one zero, their energies agreed within 0.13 meV per atom in nine of ten, but about one magnetic run in fifty ended in another state."}}, "run_times": {"relaxation_and_ground_state": ["The learned potential PET-MAD, first guess at the structure, which DFT may not use (16 atoms): 12 s on 4 vCPUs (AMD EPYC).", "r²SCAN+rVV10 single point (16 atoms, 3×3×3 k-mesh, spin-polarised): 14 s on 16 vCPUs (Intel Xeon).", "r²SCAN+rVV10 single point (16 atoms, 16 k-points): 8 s on 4 vCPUs (AMD EPYC).", "r²SCAN+rVV10 relaxation, 2 runs (16 atoms): 7 s (3×3×3 k-mesh, 9 steps) and 19 s (100 k-points, 2 steps) on 16 vCPUs.", "r²SCAN+rVV10 single point with band energies, 2 runs (16 atoms, 3×3×3 k-mesh): 4 s (bands at 16 k-points) and 5 s (bands at 45 k-points) on 16 vCPUs (AMD EPYC).", "r²SCAN+rVV10+SOC single point with band energies (16 atoms, 16 k-points, bands at 13 k-points): 30 s on 16 vCPUs (Intel Xeon).", "Together these used 22 vCPU-minutes."]}}